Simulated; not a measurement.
{"formula": "Zr4RuPd", "space_group": "P4/mmm", "property": "relaxed structure and formation energy", "method": {"name": "r²SCAN", "program": "dft", "known_error": "On alloys and other crystals with few anions or none in our tests, it missed measured formation enthalpies by 0.05 eV per atom and volumes by 1.5% on average. Its competing phases and elements may have used any of our builds. Put on one zero, their energies agreed within 0.13 meV per atom in nine of ten, but about one magnetic run in fifty ended in another state."}, "notes": ["A learned potential took the relaxation's first steps, and DFT finished it. No distortion of lower symmetry was looked for, except any that an order of spins or orbitals brings, so the crystal may be unstable against one.", "The hull is built from a list of measured and predicted phases of these elements, in the same method. Most of those were relaxed by a learned potential and then loosely by DFT, which in a few left the potential's cell as it was.", "In our tests the cohesive energies of 22 transition metals missed by 0.4 eV per atom on average, and a compound carries its elements' errors in proportion.", "The states at the Fermi level are averaged over about 0.1 eV.", "A label such as Zr1 counts that element's sites, in the structure's order.", "Our list of phases has no other structure of this formula, so none was compared."], "values": {"formation_energy_eV_per_atom": -0.463, "energy_above_hull_meV_per_atom": 22, "cohesive_energy_eV_per_atom": 5.99, "band_gap_eV": 0.0, "states_at_fermi_level_per_eV_per_atom": 0.83, "unenhanced_sommerfeld_coefficient_mJ_per_K2_per_mol_of_atoms": 1.95, "density_g_per_cm3": 8.11, "volume_Å3_per_atom": 19.53, "magnetic_order": "none", "dimensions_of_bonding": 3, "is_polar": false, "nearest_neighbours_Å": {"Zr–Ru": 2.83, "Zr–Pd": 2.89}, "neighbours": {"Zr1": "4 Pd at 2.89 Å and 9 Zr (4 at 3.11, 4 at 3.30 and 1 at 3.43 Å)", "Zr2": "4 Ru at 2.83 Å and 9 Zr (4 at 3.11, 1 at 3.23 and 4 at 3.30 Å)", "Ru": "8 Zr at 2.83 Å and 4 Ru at 3.30 Å", "Pd": "8 Zr at 2.89 Å and 4 Pd at 3.30 Å"}, "lowest_mixture_of_other_formulas": [{"formula": "Zr2Pd", "space_group": "I4/mmm", "share_of_atoms": 0.5, "formation_energy_eV_per_atom": -0.49, "structure_is_from": "the Materials Project"}, {"formula": "ZrRu", "space_group": "Pm-3m", "share_of_atoms": 0.333, "formation_energy_eV_per_atom": -0.72, "structure_is_from": "the Materials Project"}, {"formula": "Zr", "share_of_atoms": 0.167}], "energy_above_that_mixture_meV_per_atom": 22}, "structure": {"cell": {"a": 3.296, "c": 10.787}, "sites": [["Zr", "2g", 0, 0, 0.3409], ["Zr", "2h", 0.5, 0.5, 0.1496], ["Ru", "1a", 0, 0, 0], ["Pd", "1d", 0.5, 0.5, 0.5]], "relaxed_in": "r²SCAN", "before_relaxation": {"source": "a calculated one, made by putting other elements into a structure from the Materials Project or the Crystallography Open Database and relaxing it with the learned potential PET-OMat", "space_group": "P4/mmm", "cell": {"a": 3.314, "c": 10.742}, "sites": [["Zr", "2g", 0, 0, 0.3404], ["Zr", "2h", 0.5, 0.5, 0.1499], ["Ru", "1a", 0, 0, 0], ["Pd", "1d", 0.5, 0.5, 0.5]]}}, "notes_on_the_results": {"notes": ["The formation energy is relative to ω-Zr (lower in r²SCAN than its usual form), hcp Ru and fcc Pd (ferromagnetic in r²SCAN, unlike the real metal; the moments lower that metal by about 10 meV per Pd atom).", "No lower state came from starting with parallel or opposed spins."]}, "run_times": {"relaxation_and_ground_state": ["The learned potential PET-MAD, first guess at the structure, which DFT may not use (6 atoms): 14 s on 4 vCPUs (AMD EPYC).", "r²SCAN single point, 20 runs: from 6 s (6 atoms, 256 k-points, spin-polarised, light settings) to 39 s (12 atoms, 128 k-points, spin-polarised, light settings) on 4 vCPUs, summing to 5.1 min.", "r²SCAN relaxation (6 atoms, 324 k-points, 6 steps): 16 s on 4 vCPUs (Intel Xeon 6975P-C).", "r²SCAN single point with band energies (6 atoms, 392 k-points, bands at 198 k-points): 22 s on 4 vCPUs (Intel Xeon 6975P-C).", "Together these used 24 vCPU-minutes."]}}